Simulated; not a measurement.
{"formula": "NaBr", "space_group": "Fm-3m", "property": "sound speeds, the Debye temperature, and rough estimates of the thermal conductivity", "method": {"name": "Christoffel's equation for sound, starting from the crystal as relaxed in rVV10", "program": "VASP 6.6.1", "run_in": "rVV10", "by_quantity": ["Debye temperature, longitudinal speed of sound, transverse speed of sound: rVV10, from the elastic constants"], "in_general": "The elastic constants, from strained cells in the ground state's own method, give the speeds and the Debye temperature. Cahill's model gives the conductivity of a glass, and Slack's formula a rough one for the crystal, with no scattering calculated and the anharmonicity guessed from Poisson's ratio. In our test on 51 measured crystals, with r²SCAN's elastic constants, Slack's was typically off by a factor of 2.6, either way. The ground state's own program gives the stresses. Our own scripts fit the elastic constants to them, and apply the published formulas."}, "structure": {"cell": {"a": 5.947}, "sites": [["Na", "4a", 0, 0, 0], ["Br", "4b", 0.5, 0.5, 0.5]], "relaxed_in": "rVV10", "starting_structure": "a measured one from the Crystallography Open Database"}, "values": {"longitudinal_sound_speed_of_a_polycrystal_in_km/s": 3.56, "shear_sound_speed_of_a_polycrystal_in_km/s": 2.0, "Debye_mean_of_the_sound_speeds_in_km/s": 2.2, "highest_sound_speed_in_any_direction_in_km/s": 3.92, "lowest_sound_speed_in_any_direction_in_km/s": 1.74, "acoustic_impedance_of_a_polycrystal_in_MRayl": 11.6, "Debye_temperature_from_the_elastic_constants_in_K": 221, "least_lattice_thermal_conductivity_at_300_K_by_Cahill's_model_in_W/(m_K)": 0.46, "lattice_thermal_conductivity_at_300_K_by_Slack's_formula_in_W/(m_K)": 4.3}, "notes_on_the_results": {"notes": ["Sound, from the elastic constants by VASP's rVV10: in a polycrystal 3.56 km/s lengthwise and 2.00 in shear, from a bulk modulus of 23.7 GPa, a shear modulus of 13.0 GPa and a density of 3.25 g/cm³. Its acoustic impedance is 11.6 MRayl.", "The three waves' speeds in km/s are 3.92, 1.74 and 1.74 along a. Over all directions they range from 1.74 to 3.92.", "Debye temperature: 221 K, from a mean speed of 2.20 km/s, which is over the single crystal's directions and weights the slowest waves most.", "Cahill's model gives 0.46 W/(m K) at 300 K for the conductivity that its lattice would have as a glass, which is roughly the least that it could have.", "Slack's formula gives 4.3 W/(m K) at 300 K, for 2 atoms in the primitive cell and a Grüneisen parameter of 1.59, which is only guessed from Poisson's ratio, 0.27. No scattering of phonons was calculated."]}, "run_times": {"this_calculation": ["The learned potential PET-OMat, finite-difference Hessian to precondition DFT's relaxation, 2 runs (2 atoms): 1 s each on 4 vCPUs (AMD EPYC).", "VASP, rVV10 relaxation in a fixed cell for the elastic constants, 2 runs (2 atoms, 7×7×7 k-mesh, 1 step): 13 to 16 s each on 16 vCPUs.", "Together these used 7.9 vCPU-minutes."]}}